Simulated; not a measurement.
{"formula": "C16H13NO4", "space_group": "P-1", "property": "band gap", "method": {"name": "HSE06, without phonons or spin–orbit coupling, but for the values that name the coupling", "program": "dft", "known_error": ""}, "notes": ["Coordinates of k are in the reciprocal axes of the conventional cell."], "structure": {"cell": {"a": 8.189, "b": 8.58, "c": 9.185, "alpha": 95.38, "beta": 98.32, "gamma": 101.57}, "sites": [["C", "2i", 0.0219, 0.4452, 0.294], ["C", "2i", 0.0245, 0.5996, 0.2529], ["C", "2i", 0.0765, 0.3019, 0.6807], ["C", "2i", 0.1204, 0.3474, 0.2378], ["C", "2i", 0.12, 0.168, 0.7256], ["C", "2i", 0.1311, 0.6532, 0.153], ["C", "2i", 0.1843, 0.059, 0.6223], ["C", "2i", 0.1858, 0.0227, 0.9257], ["C", "2i", 0.2241, 0.3999, 0.1371], ["C", "2i", 0.2263, 0.5526, 0.0978], ["C", "2i", 0.3082, 0.1248, 0.5301], ["C", "2i", 0.3143, 0.032, 0.3981], ["C", "2i", 0.426, 0.2697, 0.5757], ["C", "2i", 0.4331, 0.0852, 0.3108], ["C", "2i", 0.4495, 0.7704, 0.6432], ["C", "2i", 0.4518, 0.6797, 0.5103], ["H", "2i", 0.0598, 0.5995, 0.629], ["H", "2i", 0.1157, 0.23, 0.2735], ["H", "2i", 0.1174, 0.336, 0.579], ["H", "2i", 0.1386, 0.7704, 0.1176], ["H", "2i", 0.1644, 1.0315, 0.0401], ["H", "2i", 0.1546, 0.8979, 0.8761], ["H", "2i", 0.2249, 0.918, 0.3675], ["H", "2i", 0.3037, 0.3276, 0.0925], ["H", "2i", 0.318, 0.0753, 0.9223], ["H", "2i", 0.3589, 0.5688, 0.4732], ["H", "2i", 0.3561, 0.73, 0.7114], ["H", "2i", 0.4239, 0.3409, 0.6792], ["H", "2i", 0.4371, 0.0135, 0.2081], ["O", "2i", 0.0764, 0.1127, 0.8507], ["O", "2i", 0.1278, 0.9142, 0.6148], ["O", "2i", 0.3652, 0.5108, 0.9016], ["O", "2i", 0.3851, 0.7561, -0.0032], ["N", "2i", 0.3333, 0.6104, 0.9915]], "relaxed_in": "r²SCAN+rVV10", "starting_structure": "a measured one from the Crystallography Open Database"}, "values": {"band_gap_eV": 2.81, "gap_type": "indirect", "valence_top_at": "zone-boundary point k = (0, 0.5, −0.5)", "conduction_bottom_at": "zone-boundary point k = (0, 0.5, 0)", "least_direct_gap_eV": 2.85, "least_direct_gap_at": "zone-boundary point k = (0, 0.5, −0.5)", "band_gap_with_spin_orbit_eV": 2.81}, "ground_state": {"method": "r²SCAN+rVV10", "program": "dft", "energy_above_hull_meV_per_atom": 333, "band_gap_eV": 1.97, "magnetic_order": "none"}, "notes_on_the_results": {"notes": ["Spin–orbit coupling doesn't change the gap in r²SCAN on this structure, and so is taken not to change HSE06's.", "The remaining notes are on the crystal's structure and ground state.", "Its volume ends 8% smaller than in the measured structure from which it began. The calculation leaves out thermal and zero-point expansion."]}, "run_times": {"this_property": ["HSE06 single point with band energies (68 atoms, 18 k-points, bands at 6 k-points): 26 s on 32 vCPUs (Intel Xeon).", "r²SCAN single point, 2 runs (68 atoms): 12 s (18 k-points) and 41 s (75 k-points) on 16 vCPUs (Intel Xeon).", "r²SCAN single point with band energies, 2 runs (68 atoms, 18 k-points): 21 s (bands at 22 k-points) and 66 s (bands at 78 k-points) on 16 vCPUs (Intel Xeon).", "r²SCAN+SOC single point with band energies (68 atoms, 18 k-points, with a search for the band edges over many further k-points): 25 s on 16 vCPUs (Intel Xeon).", "Together these used 58 vCPU-minutes.", "Of these, the runs added for a study of the band edges with spin–orbit coupling (methods run: r²SCAN, r²SCAN+SOC) used 44 vCPU-minutes.", "A calculation may also rest on runs that weren't added for it."]}}